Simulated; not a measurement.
{"formula": "Bi6Ti3WO18", "space_group": "P1", "property": "spin–orbit splittings at the band edges", "method": {"name": "r²SCAN with spin–orbit coupling", "program": "dft", "known_error": "In our tests on 11 semiconductors with no atom heavier than tellurium, r²SCAN's split-off energies were typically 5% under the measured ones (in Carrier and Wei, arXiv:cond-mat/0403409), while its gaps are usually too narrow, and its spin splittings have had only one test against measurement (Sakano et al., arXiv:1205.3005)."}, "notes": ["The bands, and so the gap, were made self-consistent with spin–orbit coupling, with no atom moved.", "Coordinates of k are in the reciprocal axes of the conventional cell."], "values": {"r²SCAN_gap_without_the_coupling_eV": 2.72, "r²SCAN_gap_with_the_coupling_eV": 2.68, "valence_top_at": "near k = (0.23, 0.06, 0.17)", "conduction_bottom_at": "near k = (0.04, 0, 0.29)", "valence_spin_splitting_meV": 11, "conduction_spin_splitting_meV": 42, "conduction_spin_splitting_coefficient_α_eV_Å": 0.34}, "structure": {"cell": {"a": 5.373, "b": 5.421, "c": 12.895, "alpha": 89.83, "beta": 78.21, "gamma": 90}, "sites": [["Bi", "1a", 0, 0, 0], ["Bi", "1a", 0.0567, 0.4991, 0.7978], ["Bi", "1a", 0.3122, 0.501, 0.387], ["Bi", "1a", 0.4601, 0.4882, 1.0023], ["Bi", "1a", 0.5986, -0.0168, 0.7968], ["Bi", "1a", 0.7931, 0.9954, 0.3849], ["Ti", "1a", 0.3756, 0.0513, 0.2213], ["Ti", "1a", 0.705, 0.5384, 0.5743], ["Ti", "1a", 0.8837, 0.5477, 0.222], ["W", "1a", 0.2075, 0.0495, 0.575], ["O", "1a", 0.0083, 0.8006, 0.5386], ["O", "1a", 0.0698, 0.0593, 0.7163], ["O", "1a", 0.0792, 0.287, 0.267], ["O", "1a", 0.1332, 0.7889, 0.2675], ["O", "1a", 0.2731, 0.2633, 0.9012], ["O", "1a", 0.2907, 0.7648, 0.9002], ["O", "1a", 0.3545, 0.0924, 0.4117], ["O", "1a", 0.3978, 0.0603, 0.0836], ["O", "1a", 0.4063, 0.3552, 0.5812], ["O", "1a", 0.4865, 0.8639, 0.5806], ["O", "1a", 0.5734, 0.3615, 0.239], ["O", "1a", 0.6662, 0.8619, 0.2383], ["O", "1a", 0.699, 0.5808, 0.7154], ["O", "1a", 0.7143, 0.5926, 0.411], ["O", "1a", 0.7762, 0.2651, 0.8999], ["O", "1a", 0.7934, 0.7679, 0.9001], ["O", "1a", 0.946, 0.2905, 0.5419], ["O", "1a", 0.9983, 0.5491, 0.0844]], "relaxed_in": "r²SCAN", "starting_structure": "a calculated one from the Materials Project"}, "ground_state": {"method": "r²SCAN", "program": "dft", "energy_above_hull_meV_per_atom": 0, "magnetic_order": "none"}, "notes_on_the_results": {"notes": ["Without the coupling, neither edge is a threefold level that lies clear of the other bands, so no split-off energy is given.", "Spins at the valence edge: the band's two branches lie 11 meV apart, with their spins roughly along [0 3 −1]. The edge is a valley away from the k-points at which time reversal makes them meet, so it has no linear coefficient. Of such points the band comes nearest to the edge at the zone-boundary point k = (0.5, −0.5, 0), 42 meV lower, near which its branches part by 2αk, with α of 0.17 eV Å roughly along [1 3 0], 0.06 roughly along [3 −1 −1], and next to nothing at right angles to both.", "Spins at the conduction edge: the band's two branches lie 42 meV apart. The edge lies 0.124 Å⁻¹ from the zone-boundary point k = (0, 0, 0.5), where time reversal makes them meet, and 15 meV lower than the band there. Near that point they part by 2αk, with a linear coefficient α of 0.34 eV Å roughly along [1 0 0], 0.11 along [0 1 2], and next to nothing at right angles to both. The edge's offset is partly in a direction with less splitting, and parts the levels only as 0.078 Å⁻¹ would at the largest α. The spins turn the opposite way to k as k goes round the point, in Dresselhaus's pattern. Their component along any one axis makes up at most 89% of their squared length, with each direction of k weighted by its splitting squared. Rashba's pattern makes up 15% of the spins' squared length, with the same weights.", "The remaining notes are on the crystal's structure and ground state.", "Without spin–orbit coupling, a wide gap in r²SCAN of an oxide of Bi is typically within about 10% of the measured edge of absorption."]}, "run_times": {"this_property": ["r²SCAN+SOC single point with band energies (28 atoms, 30 k-points, with a search for the band edges over many further k-points): 2.5 min on 16 vCPUs (AMD EPYC)."]}}